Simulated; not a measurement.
{"formula": "Pt2In14Ga3O8F15", "space_group": "R-3", "property": "spin–orbit splittings at the band edges", "method": {"name": "r²SCAN with spin–orbit coupling", "program": "dft", "known_error": "In our tests on 11 semiconductors with no atom heavier than tellurium, r²SCAN's split-off energies were typically 5% under the measured ones (in Carrier and Wei, arXiv:cond-mat/0403409), while its gaps are usually too narrow, and its spin splittings have had only one test against measurement (Sakano et al., arXiv:1205.3005)."}, "notes": ["The bands, and so the gap, were made self-consistent with spin–orbit coupling, with no atom moved.", "The crystal has an inversion, which with time reversal keeps every level twofold, so no band's spins are split.", "Coordinates of k are in the reciprocal axes of the conventional cell.", "The remaining notes are on the crystal's structure and ground state.", "In our tests on compounds of Rh, Ir, Pd, Pt or Au with oxygen or a halogen, the gap in r²SCAN was typically 30 to 50% narrower than HSE06's, which may itself be too wide."], "values": {"r²SCAN_gap_without_the_coupling_eV": 2.53, "r²SCAN_gap_with_the_coupling_eV": 2.47, "valence_top_at": "Γ", "conduction_bottom_at": "zone-boundary point k = (0, 0.5, 1)", "valence_spin_splitting_meV": 0, "valence_spin_splitting_coefficient_α_eV_Å": 0, "conduction_spin_splitting_meV": 0, "conduction_spin_splitting_coefficient_α_eV_Å": 0}, "structure": {"cell": {"a": 7.112, "c": 45.682}, "sites": [["Pt", "6c", 0, 0, 0.1032], ["In", "6c", 0, 0, 0.3502], ["In", "18f", 0.0051, 0.4735, 0.4038], ["In", "18f", 0.0062, 0.5016, 0.1965], ["Ga", "3a", 0, 0, 0], ["Ga", "6c", 0, 0, 0.2001], ["O", "6c", 0, 0, 0.241], ["O", "18f", 0.0502, 0.5259, 0.8527], ["F", "3b", 0, 0, 0.5], ["F", "6c", 0, 0, 0.4457], ["F", "18f", 0.0143, 0.4786, 0.9479], ["F", "18f", 0.093, 0.6139, 0.643]], "relaxed_in": "r²SCAN", "starting_structure": "a calculated one from the Materials Project"}, "ground_state": {"method": "r²SCAN", "program": "dft", "energy_above_hull_meV_per_atom": 0, "magnetic_order": "none"}, "notes_on_the_results": {"notes": ["Without the coupling, the valence edge at the zone-boundary point k = (0, 0.5, 1) has three levels within 146 meV. With it, the second pair of levels there lies 50 meV lower than the first, and the third 259 meV lower. The closest fit to one threefold level has a split-off energy of 205 meV. That doesn't count as a value, since without the coupling another level lies only 60 meV beyond them, and may be among those pairs.", "Without the coupling, the conduction edge isn't a threefold level that lies clear of the other bands, so it gets no split-off energy."]}, "run_times": {"this_property": ["r²SCAN+SOC single point with band energies (42 atoms, 16 k-points, with a search for the band edges over many further k-points): 32 s on 16 vCPUs (AMD EPYC)."]}}